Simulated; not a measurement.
{"formula": "AgZr2S4", "space_group": "Fd-3m", "property": "relaxed structure and formation energy", "method": {"name": "r²SCAN", "program": "dft", "known_error": "On compounds other than oxides and halides in our tests, it missed measured formation enthalpies by 0.06 eV per atom and volumes by 1.6% on average. Its competing phases and elements may have used any of our builds. Put on one zero, their energies agreed within 0.13 meV per atom in nine of ten, but about one magnetic run in fifty ended in another state."}, "notes": ["A learned potential took the relaxation's first steps, and DFT finished it. No distortion of lower symmetry was looked for, except any that an order of spins or orbitals brings, so the crystal may be unstable against one.", "The hull is built from a list of measured and predicted phases of these elements, in the same method. Most of those were relaxed by a learned potential and then loosely by DFT, which in a few left the potential's cell as it was.", "In our tests the cohesive energies of 22 transition metals missed by 0.4 eV per atom on average, and a compound carries its elements' errors in proportion.", "The states at the Fermi level are averaged over about 0.1 eV.", "The formation energy is relative to fcc Ag, ω-Zr (lower in r²SCAN than its usual form) and orthorhombic S₈.", "Our list of phases has no other structure of this formula, so none was compared."], "structure": {"origin_choice": 2, "cell": {"a": 10.723}, "sites": [["Ag", "8a", 0.125, 0.125, 0.125], ["Zr", "16d", 0.5, 0.5, 0.5], ["S", "32e", 0.2587, 0.2587, 0.2587]], "relaxed_in": "r²SCAN", "before_relaxation": {"source": "a guess, made by putting other elements into another crystal's structure, and relaxing or resizing it with learned potentials", "space_group": "Fd-3m", "origin_choice": 2, "cell": {"a": 10.708}, "sites": [["Ag", "8a", 0.125, 0.125, 0.125], ["Zr", "16d", 0.5, 0.5, 0.5], ["S", "32e", 0.2579, 0.2579, 0.2579]]}}, "values": {"formation_energy_eV_per_atom": -1.488, "energy_above_hull_meV_per_atom": 49, "cohesive_energy_eV_per_atom": 5.21, "band_gap_eV": 0.0, "states_at_fermi_level_per_eV_per_atom": 0.51, "unenhanced_sommerfeld_coefficient_mJ_per_K2_per_mol_of_atoms": 1.21, "density_g_per_cm3": 4.51, "volume_Å3_per_atom": 22.02, "magnetic_order": "none", "dimensions_of_bonding": 3, "is_polar": false, "nearest_neighbours_Å": {"Ag–S": 2.48, "Zr–S": 2.59}, "neighbours": {"Ag": "4 S at 2.48 Å [AgS₄ tetrahedron]", "Zr": "6 S at 2.59 Å [ZrS₆ octahedron, angles 86 to 94°]", "S": "1 Ag at 2.48 Å and 3 Zr at 2.59 Å"}, "shortest_distances_of_other_pairs_Å": {"Zr–Zr": 3.79}, "lowest_mixture_of_other_formulas": [{"formula": "ZrS2", "space_group": "P-3m1", "share_of_atoms": 0.857, "formation_energy_eV_per_atom": -1.793, "structure_is_from": "the Materials Project"}, {"formula": "Ag", "share_of_atoms": 0.143}], "energy_above_that_mixture_meV_per_atom": 49}, "notes_on_the_results": {"notes": ["Through its 4 S, Ag shares corners with 12 Zr. Through its 6 S, Zr shares edges with 6 Zr, and corners with 6 Ag.", "The relaxed crystal is itself among the listed phases, one built by analogy with a form of CuZr₂S₄.", "No lower state came from starting with parallel or opposed spins."]}, "run_times": {"relaxation_and_ground_state": ["The learned potential PET-MAD, first guess at the structure, which DFT may not use (14 atoms): 17 s on 4 vCPUs (AMD EPYC).", "r²SCAN single point, 7 runs (14 atoms): from 5 s (128 k-points, light settings) to 13 s (7×7×7 k-mesh) on 4 vCPUs (AMD EPYC), summing to 68 s.", "r²SCAN single point, 3 runs (spin-polarised, light settings): from 8 s (14 atoms, 5×5×5 k-mesh) to 21 s (28 atoms, 64 k-points) on 16 vCPUs (AMD EPYC), summing to 48 s.", "r²SCAN relaxation (14 atoms, 5×5×5 k-mesh, 5 steps): 15 s on 4 vCPUs (AMD EPYC).", "r²SCAN single point with band energies (14 atoms, 6×6×6 k-mesh, bands at 47 k-points): 8 s on 16 vCPUs (AMD EPYC).", "Together these used 22 vCPU-minutes."]}}